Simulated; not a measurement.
{"formula": "Cu2ZnGeS4", "space_group": "I-42m", "property": "point defect", "of": {"defect": "Li on Zn's site"}, "method": {"name": "HSE06 supercell at one k-point, with the atoms held where r²SCAN left them after a search in PBEsol, and corrected for its size", "program": "VASP 6.6.1, with our DFT code for the band gap and the permittivities, and pydefect 0.10.1 for the correction", "known_error": "Only two deep acceptors' levels were checked, which were 0.06 and 0.13 eV deeper than measured."}, "notes": ["Charges from +1 to −1 were calculated, in a supercell of 48 atoms whose images lie 9.9 Å apart. There, at one mean-value k-point, away from Γ, VASP relaxed six defect structures with PBEsol, and then, with r²SCAN, the best at each charge that the defect held. A relaxation stops, often at its first step in the second functional, once it is predicted to gain under 4 meV more in the first or 8 meV in the second, and that gain is counted. One that runs out of steps may have up to 50 meV left. The size correction (after Kumagai and Oba) uses a static permittivity of 10.0 to 10.7 by axis.", "Only the nearest neighbours are listed, so longer bonds may be left out.", "A shallow level's depth isn't the hybrid's own, since the model takes its mass and permittivity from the study in r²SCAN.", "The remaining notes are on the crystal's structure and ground state.", "r²SCAN puts Cu's and Ag's filled d levels too high, so such a compound's gap is typically 0.6 to 1.1 eV too narrow, and can close."], "caution": "Some of these results are doubtful; see the notes after them.", "structure": {"cell": {"a": 5.28, "c": 10.626}, "sites": [["Cu", "4d", 0, 0.5, 0.25], ["Zn", "2a", 0, 0, 0], ["Ge", "2b", 0, 0, 0.5], ["S", "8i", 0.2422, 0.2422, 0.373]], "relaxed_in": "r²SCAN", "starting_structure": "a calculated one from the Materials Project"}, "values": {"host_band_gap_eV": 1.64, "stable_charges": [0, -1], "transition_levels": [{"charges": "0/-1", "above_valence_band_eV": 0.09, "below_conduction_band_eV": 1.55, "kind": "shallow acceptor"}]}, "ground_state": {"method": "r²SCAN", "program": "our DFT code", "energy_above_hull_meV_per_atom": 0, "magnetic_order": "none"}, "notes_on_the_results": {"notes": ["VASP then ran HSE06 on two of the defect's structures and on the perfect cell, with the atoms held. Those are the states that were stable in r²SCAN or might become so, and the hybrid hasn't tested any other charge. The valence-band top is the perfect cell's highest level, moved by r²SCAN's step from its k-point to the true top, and the gap of 1.6 eV is HSE06's by our DFT code.", "As the Fermi level rises through the gap, the defect's charge goes from 0 to −1. (0/−1) is shallow: no deeper state of its hole was found, and a hydrogen-like model with a calculated band mass of 0.7 free-electron masses binds it by roughly 0.087 eV. No positive state was found to be stable in the gap.", "Counting from the valence-band top, the study from r²SCAN's energies, in the same gap, has (0/−1) shallow, about 0.087 eV from the valence-band top by a hydrogen-like model.", "At a charge of −1, it has 4 S at 2.40 Å, where Zn had 4 S at 2.35 Å.", "Another form of this crystal is 5 meV per atom lower, so this one may be unstable to a distortion that this supercell can't hold."]}, "run_times": {"this_property": ["Our DFT code, r²SCAN single point (8 atoms, 75 k-points): 4 s on 4 vCPUs (AMD EPYC).", "Our DFT code, HSE06 single point with band energies (8 atoms, 5×5×5 k-mesh, bands at 1 k-point): 28 s on 16 vCPUs (AMD EPYC).", "Our DFT code, r²SCAN single point with band energies (8 atoms, 147 k-points, bands at 4 k-points): 6 s on 4 vCPUs (AMD EPYC).", "Our DFT code, r²SCAN DFPT Γ-point phonons, permittivity and Born charges with their ground state (8 atoms, 245 k-points, 2,400-point non-uniform k-mesh for the field's response in a reduced basis): 9.8 min on 16 vCPUs (AMD EPYC).", "pydefect, finite-size charge corrections, 9 runs: 2 to 4 s each on 4 vCPUs, summing to 23 s.", "Its runs, timed or not, include those on the perfect crystal, and the semilocal search for the defect's structures."]}}